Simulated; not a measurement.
{"formula": "Mo3N2Cl11", "space_group": "Pca2_1", "property": "electric field gradients and quadrupole couplings", "method": {"name": "r²SCAN+U+rVV10 (U = 2.7 eV on Mo)", "program": "dft", "known_error": "In our tests on 74 crystals, none a known magnet or with a U, 83 quadrupole couplings lay typically 10% from the measured ones, but small ones can be far off, and in four salts with nearly degenerate d orbitals Fe's Mössbauer splittings were mostly 1.6 to 3 times too large."}, "notes": ["The gradients are for atoms at rest. Vzz is the tensor's principal value of largest size. A coupling is the size of eQVzz/h, for the isotope's tabulated quadrupole moment Q (Stone, IAEA, INDC(NDS)-0833, 2021). A site's number counts its element's sites in the structure's order.", "The gradients are those of the magnetic state, whose order, uneven filling of the orbitals or slight distortion can give a site a gradient or an asymmetry that the structure's symmetry forbids. Where it makes a site's atoms differ, the largest is given. An NQR line leaves out the hyperfine field of that order, which would split it.", "The remaining notes are on the crystal's structure and ground state.", "r²SCAN+U+rVV10 can choose the wrong magnetic order, or give one to a crystal that really has none.", "A U can give moments to a compound with one d electron that really has none, as it does the metal SrVO₃, and VO₂, whose ions really pair."], "caution": "Some of these results are doubtful; see the notes after them.", "structure": {"cell": {"a": 12.552, "b": 9.875, "c": 13.436}, "sites": [["Mo", "4a", 0.0324, 0.1736, 0], ["Mo", "4a", 0.1814, 0.3797, 0.1881], ["Mo", "4a", 0.232, 0.7147, 0.6066], ["N", "4a", 0.1072, 0.2829, 0.114], ["N", "4a", 0.1161, 0.7598, 0.5559], ["Cl", "4a", 0.0079, 0.0181, 0.1228], ["Cl", "4a", 0.0266, 0.3774, 0.922], ["Cl", "4a", 0.0474, 0.9527, 0.3788], ["Cl", "4a", 0.0788, 0.5819, 0.1762], ["Cl", "4a", 0.1135, 0.3292, 0.3391], ["Cl", "4a", 0.1549, 0.7692, 0.9809], ["Cl", "4a", 0.1698, 0.249, 0.6999], ["Cl", "4a", 0.174, 0.5862, 0.7498], ["Cl", "4a", 0.1996, 0.111, 0.9502], ["Cl", "4a", 0.2293, 0.482, 0.5356], ["Cl", "4a", 0.2414, 0.8951, 0.2066]], "relaxed_in": "r²SCAN+U+rVV10 (U = 2.7 eV on Mo)", "starting_structure": "a measured one from the Crystallography Open Database"}, "values": {"sites": {"Mo1": {"Vzz_1e21_V_per_m2": 14.2, "asymmetry": 0.13, "isotope": "95Mo", "quadrupole_coupling_size_MHz": 7.58, "highest_NQR_line_MHz": 2.27}, "Mo2": {"Vzz_1e21_V_per_m2": 8.66, "asymmetry": 0.9, "isotope": "95Mo", "quadrupole_coupling_size_MHz": 4.6, "highest_NQR_line_MHz": 1.24}, "Mo3": {"Vzz_1e21_V_per_m2": -7.24, "asymmetry": 0.72, "isotope": "95Mo", "quadrupole_coupling_size_MHz": 3.85, "highest_NQR_line_MHz": 1.07}, "N1": {"Vzz_1e21_V_per_m2": -4.01, "asymmetry": 0.18, "isotope": "14N", "quadrupole_coupling_size_MHz": 1.98, "highest_NQR_line_MHz": 1.57}, "N2": {"Vzz_1e21_V_per_m2": -4.05, "asymmetry": 0.26, "isotope": "14N", "quadrupole_coupling_size_MHz": 2.0, "highest_NQR_line_MHz": 1.63}, "Cl1": {"Vzz_1e21_V_per_m2": 11.7, "asymmetry": 0.34, "Vzz_axis": "at 13° to its shortest bond (to Mo)", "isotope": "35Cl", "quadrupole_coupling_size_MHz": 23.2, "highest_NQR_line_MHz": 11.8}, "Cl2": {"Vzz_1e21_V_per_m2": 11.4, "asymmetry": 0.31, "Vzz_axis": "at 13° to its shortest bond (to Mo)", "isotope": "35Cl", "quadrupole_coupling_size_MHz": 22.6, "highest_NQR_line_MHz": 11.5}, "Cl3": {"Vzz_1e21_V_per_m2": -10.8, "asymmetry": 0.74, "Vzz_axis": "at 89° to its shortest bond (to Mo)", "isotope": "35Cl", "quadrupole_coupling_size_MHz": 21.4, "highest_NQR_line_MHz": 11.6}, "Cl4": {"Vzz_1e21_V_per_m2": 12.3, "asymmetry": 0.79, "Vzz_axis": "towards a neighbouring Mo", "isotope": "35Cl", "quadrupole_coupling_size_MHz": 24.2, "highest_NQR_line_MHz": 13.3}, "Cl5": {"Vzz_1e21_V_per_m2": 11.2, "asymmetry": 0.86, "Vzz_axis": "towards a neighbouring Mo", "isotope": "35Cl", "quadrupole_coupling_size_MHz": 22.1, "highest_NQR_line_MHz": 12.3}, "Cl6": {"Vzz_1e21_V_per_m2": 12.4, "asymmetry": 0.9, "Vzz_axis": "towards a neighbouring Mo", "isotope": "35Cl", "quadrupole_coupling_size_MHz": 24.6, "highest_NQR_line_MHz": 13.8}, "Cl7": {"Vzz_1e21_V_per_m2": 12.5, "asymmetry": 0.77, "Vzz_axis": "towards a neighbouring Mo", "isotope": "35Cl", "quadrupole_coupling_size_MHz": 24.7, "highest_NQR_line_MHz": 13.5}, "Cl8": {"Vzz_1e21_V_per_m2": 12.8, "asymmetry": 0.8, "Vzz_axis": "towards a neighbouring Mo", "isotope": "35Cl", "quadrupole_coupling_size_MHz": 25.3, "highest_NQR_line_MHz": 13.9}, "Cl9": {"Vzz_1e21_V_per_m2": -12.1, "asymmetry": 0.62, "Vzz_axis": "at 90° to its shortest bond (to Mo)", "isotope": "35Cl", "quadrupole_coupling_size_MHz": 23.8, "highest_NQR_line_MHz": 12.7}, "Cl10": {"Vzz_1e21_V_per_m2": -14.5, "asymmetry": 0.25, "Vzz_axis": "at 90° to its shortest bond (to Mo)", "isotope": "35Cl", "quadrupole_coupling_size_MHz": 28.6, "highest_NQR_line_MHz": 14.4}, "Cl11": {"Vzz_1e21_V_per_m2": 10.9, "asymmetry": 0.87, "Vzz_axis": "towards a neighbouring Mo", "isotope": "35Cl", "quadrupole_coupling_size_MHz": 21.6, "highest_NQR_line_MHz": 12.1}}}, "ground_state": {"method": "r²SCAN+U+rVV10", "program": "dft", "energy_above_hull_meV_per_atom": 281, "magnetic_order": "ferromagnetic", "kind_of_order_is_decided_in_this_method": false}, "notes_on_the_results": {"notes": ["By Löwdin's projections, Cl10's p orbital along the axis of Vzz holds 1.92 electrons, and the two across it 1.71 each on average; Cl7's p orbital along the axis of Vzz holds 1.62 electrons, and the two across it 1.83 each on average; Cl8's p orbital along the axis of Vzz holds 1.67 electrons, and the two across it 1.87 each on average. These counts move charge from anions to cations, so they compare only between sites with like neighbours, and to about 0.03 electron. In our tests such counts followed large changes of a gradient, but not always those of about 10%.", "Where the asymmetry is near 1, Vzz's sign and axis say little.", "The remaining notes are on the crystal's structure and ground state.", "The magnetic order is undecided, since the lowest states are too close to rank with confidence. The spins lie 7.2 Å or more apart and hardly couple, so they would be paramagnetic at all but the lowest temperatures.", "The electrons with a U may settle in several states, and this is the lowest that a search found in this cell.", "The gap in r²SCAN+U+rVV10 may be too narrow, but a U on Mo or W can also open a gap in a crystal that is really a metal."]}, "run_times": {"this_property": ["r²SCAN+U+rVV10 single point with electric field gradients (64 atoms, 24 k-points, spin-polarised): 8.6 min on 16 vCPUs (Intel Xeon).", "r²SCAN+U+rVV10 single point (64 atoms, 24 k-points, spin-polarised): 9.7 min on 16 vCPUs (Intel Xeon).", "Together these used 4.9 vCPU-hours."]}}